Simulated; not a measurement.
{"formula": "Na3Li5Br8", "space_group": "R-3m", "property": "band gap", "method": {"name": "HSE06, without phonons or spin–orbit coupling, but for the values that name the coupling", "program": "dft"}, "notes": ["The change that spin–orbit coupling makes to the gap is from HSE06 made self-consistent with it."], "structure": {"cell": {"a": 7.998, "c": 19.7}, "sites": [["Na", "9d", 0.5, 0, 0.5], ["Li", "3a", 0, 0, 0], ["Li", "3b", 0, 0, 0.5], ["Li", "9e", 0.5, 0, 0], ["Br", "6c", 0, 0, 0.2563], ["Br", "18h", 0.1626, 0.8374, 0.5875]], "relaxed_in": "r²SCAN", "starting_structure": "a calculated one from the Alexandria database"}, "values": {"band_gap_eV": 5.79, "gap_type": "direct", "valence_top_at": "Γ", "conduction_bottom_at": "Γ", "least_direct_gap_eV": 5.79, "band_gap_with_spin_orbit_eV": 5.61, "least_direct_gap_with_spin_orbit_eV": 5.61}, "ground_state": {"method": "r²SCAN", "program": "dft", "energy_above_hull_meV_per_atom": 17, "band_gap_eV": 5.42, "magnetic_order": "none"}, "notes_on_the_results": {"on_the_method": {"known_error": "In our tests on ten ionic halides to which it gave 4 to 6 eV, HSE06 was 1.1 to 2.6 eV narrower than the measured band gap."}}, "run_times": {"this_property": ["HSE06 single point with band energies (16 atoms, 16 k-points, bands at 2 k-points): 8 s on 16 vCPUs (AMD EPYC).", "r²SCAN+SOC single point with band energies (16 atoms, 16 k-points, with a search for the band edges over many further k-points): 6 s on 16 vCPUs (Intel Xeon).", "HSE06+SOC single point (16 atoms, 16 k-points): 18 s on 16 vCPUs (AMD EPYC).", "Together these used 8.5 vCPU-minutes."]}}